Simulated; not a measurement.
{"material": "amorphous Si₂₂Ge₁₉Te₅₉", "family": "selector and phase-change alloys", "design": {"base": "Te", "second": "Ge", "second_percent": 19, "third": "Si", "third_percent": 22, "fourth": null, "fourth_percent": 0}, "nominal_atomic_percent": {"Ge": 19.0, "Si": 22.0, "Te": 59.0}, "method": "One cell of this glass, which learned potentials quenched from the melt and DFT then relaxed. One cell's values scatter about the glass's. The melts were cooled under a load, which was chosen to bring six trial glasses near their measured densities. So fast a quench leaves more disorder than a real glass has, and the composition may really crystallise or unmix. VASP then calculated the cells in r²SCAN+rVV10 at one k-point, without spin. A cell counts as relaxed if no force is over 0.15 eV/Å. A learned potential proposes how the ions follow a strain or a field, and directions in which it slides are pinned. That can leave one cell's modulus a fifth too high. The moduli are Voigt's averages, an upper bound. Neighbours are counted within 0.4 Å of the sum of their covalent radii but not across four-membered rings, and their means are over the atoms. The mean bond length averages each kind of bond's median. The formation energy is from the elements' crystals and molecules, whose runs had their own cutoff and k-meshes, with no correction. The electrons' responses are plain r²SCAN's. The spectrum is of independent electrons on a finer mesh, with the empty bands raised by HSE06's shift. Tauc's line is fitted where α is 100,000 to 400,000 per cm. The index is at 1550 nm, from that spectrum alone. The index leaves out the defects' absorption, below the Tauc gap or under 0.25 eV in r²SCAN. A nearly gapless cell's index can be a fifth from the others'.", "check_against_measurements": {"summary": "Against measurements on chalcogenide films and glasses, this method's mean error, and its root-mean-square error in a change, were: density 3% low and 4% (32 cases, and 1 with no value); Young's modulus 14% low and 20% (32 cases); index 7% high and 11% (18 cases); dielectric constant κ 4% high and 24% (8 cases, and 2 with no value); Tauc gap 22% low and 29% (27 cases). Over amorphous materials of all sorts, they were 1% high and 2% for 50 bond lengths, and 1% high and 13% for 53 coordination numbers. Between like materials the Tauc gap did no better than predicting no change. There were too few cases to judge dielectric constant κ. No formation energy or thermal conductivity was compared.", "properties": {"density": {"bar": "met", "least_change_taken_as_resolved": "10%"}, "Young's modulus": {"bar": "missed, with an error in a change of 20%, against a bar of 13% and 44% for predicting no change", "least_change_taken_as_resolved": "22%"}, "refractive index": {"bar": "missed, with an error in a change of 11%, against a bar of 3.5% and 22% for predicting no change", "least_change_taken_as_resolved": "13%"}, "mean bond length": {"bar": "missed, with an error in a change of 2.7% among films, against a bar of 2% and 22% for predicting no change", "least_change_taken_as_resolved": "4%"}, "mean coordination number": {"bar": "missed, with an error in a change of 13% (15% among films), against a bar of 10% and 69% for predicting no change", "least_change_taken_as_resolved": "17%"}}, "failed": {"Tauc gap, between like materials": "an error in a change of 29%, against a bar of 9% and 24% for predicting no change"}}, "atoms_in_the_cell": {"Ge": 19, "Si": 22, "Te": 59}, "density_g_per_cm3": 4.687, "youngs_modulus_gpa": 21.891, "mean_coordination": 2.82, "mean_bond_length_angstrom": 2.588, "formation_energy_ev_per_atom": 0.034, "static_dielectric_constant": 14.496, "refractive_index": 3.456, "tauc_gap_ev": 0.689, "bulk_modulus_gpa": 15.865, "shear_modulus_gpa": 8.618, "electronic_dielectric_constant": 10.5, "hse06_gap_between_levels_at_gamma_ev": 1.095, "failures": [], "structure_from_the_learned_potential": {"cubic_cell_side_angstrom": 14.941, "positions_angstrom": {"Ge": [[3.298, 2.025, 9.443], [10.824, 2.551, 13.669], [5.253, 0.834, 2.358], [14.033, 11.957, 8.395], [0.724, 5.843, 3.572], [6.021, 3.101, 1.628], [1.442, 11.735, 10.849], [0.031, 11.215, 14.215], [11.922, 1.995, 7.053], [0.729, 7.767, 12.186], [9.869, 1.589, 4.118], [7.234, 2.23, 11.501], [8.033, 5.09, 13.962], [11.669, 6.284, 11.943], [12.743, 7.456, 7.238], [12.319, 0.677, 14.704], [1.392, 7.187, 6.816], [14.819, 14.702, 11.307], [6.83, 3.439, 6.889]], "Si": [[13.457, 9.346, 5.763], [10.287, 10.742, 4.402], [10.474, 8.408, 4.556], [14.746, 6.283, 14.931], [5.078, 0.388, 9.256], [6.931, 10.656, 3.727], [7.116, 11.234, 10.027], [10.543, 12.41, 10.454], [8.22, 10.485, 11.967], [10.181, 13.494, 12.473], [1.834, 13.717, 2.611], [5.648, 12.212, 2.539], [7.389, 8.638, 13.223], [6.606, 9.305, 0.397], [4.972, 3.007, 5.472], [5.046, 12.273, 10.058], [14.592, 2.789, 1.683], [8.248, 9.587, 2.108], [12.704, 3.892, 9.709], [5.753, 5.811, 14.188], [4.169, 5.16, 8.568], [13.631, 1.321, 3.252]], "Te": [[1.371, 5.329, 13.292], [8.679, 4.475, 11.514], [1.002, 7.881, 1.561], [0.924, 9.731, 6.321], [7.236, 14.155, 2.12], [8.579, 12.973, 9.009], [12.254, 11.569, 5.796], [4.87, 13.32, 7.742], [12.818, 8.205, 3.622], [4.64, 0.634, 4.906], [5.575, 7.242, 12.102], [5.379, 4.688, 3.629], [14.337, 5.545, 6.249], [12.317, 13.199, 13.719], [0.587, 0.116, 4.469], [1.438, 2.009, 11.26], [4.484, 3.667, 14.511], [13.252, 7.867, 13.601], [2.913, 3.446, 7.051], [8.166, 12.439, 13.585], [12.299, 13.775, 9.366], [2.436, 6.837, 9.198], [12.296, 3.073, 4.628], [10.551, 3.797, 8.383], [8.867, 7.286, 3.005], [13.461, 6.393, 9.72], [10.545, 9.933, 11.059], [5.608, 8.74, 4.64], [11.885, 14.793, 2.249], [14.22, 10.377, 10.638], [6.827, 9.109, 8.725], [14.1, 2.095, 8.575], [8.286, 11.763, 5.523], [3.549, 10.308, 10.469], [10.232, 11.137, 1.878], [4.966, 11.242, 0.309], [5.085, 14.302, 11.564], [1.79, 3.576, 2.675], [4.576, 3.936, 10.739], [3.171, 0.15, 0.917], [10.193, 7.401, 6.85], [9.378, 7.338, 14.128], [0.103, 12.094, 1.825], [12.912, 3.799, 12.257], [1.203, 13.67, 9.113], [4.697, 9.735, 7.02], [8.57, 3.22, 0.804], [2.974, 6.37, 4.981], [13.06, 4.779, 1.191], [10.486, 0.007, 6.243], [9.872, 0.975, 11.722], [2.003, 9.226, 14.137], [5.304, 7.278, 1.245], [14.898, 1.259, 14.655], [3.56, 12.376, 3.975], [8.863, 3.847, 5.414], [7.342, 1.573, 8.777], [6.347, 5.875, 7.611], [1.627, 13.102, 13.046]]}}, "structure_relaxed_by_dft": {"cubic_cell_side_angstrom": 15.0, "positions_angstrom": {"Ge": [[3.267, 2.141, 9.35], [11.016, 2.135, 13.644], [5.248, 0.98, 2.482], [14.066, 11.202, 8.37], [0.684, 5.883, 3.774], [6.419, 3.104, 1.753], [1.334, 11.892, 11.016], [0.186, 11.046, 14.309], [11.802, 1.762, 7.162], [0.871, 7.466, 12.369], [9.89, 1.888, 4.164], [6.839, 2.706, 11.446], [8.291, 5.154, 13.914], [11.964, 6.131, 11.945], [12.958, 8.446, 7.447], [12.47, 0.461, 14.861], [1.392, 7.531, 6.781], [14.153, 14.641, 10.492], [6.814, 3.541, 6.938]], "Si": [[13.533, 9.509, 5.327], [10.43, 10.865, 4.184], [10.578, 8.543, 4.475], [14.83, 6.156, 0.165], [5.067, 0.521, 9.32], [6.987, 10.733, 3.784], [7.035, 11.317, 10.159], [10.471, 12.302, 10.461], [8.145, 10.54, 12.07], [10.288, 13.497, 12.446], [1.852, 13.759, 2.651], [5.669, 12.279, 2.615], [7.394, 8.701, 13.355], [6.559, 9.347, 0.45], [4.94, 3.085, 5.526], [5.024, 12.447, 10.255], [14.611, 2.731, 1.813], [8.211, 9.654, 2.103], [12.768, 3.63, 9.918], [5.964, 5.743, 14.32], [4.101, 5.426, 8.621], [13.64, 1.218, 3.338]], "Te": [[1.379, 5.041, 13.611], [8.65, 4.637, 11.385], [1.059, 7.813, 1.696], [1.019, 9.913, 5.705], [7.186, 14.273, 2.253], [8.506, 13.048, 9.116], [12.55, 11.863, 5.116], [4.841, 13.456, 7.9], [12.791, 8.208, 3.293], [4.54, 0.699, 5.036], [5.641, 7.216, 12.256], [5.398, 4.699, 3.681], [14.261, 6.101, 6.456], [12.493, 13.191, 13.595], [0.536, 0.001, 4.544], [1.323, 1.718, 10.967], [4.747, 3.594, 14.658], [13.435, 7.741, 13.723], [2.874, 3.729, 7.062], [8.243, 12.547, 13.626], [12.18, 13.212, 8.903], [2.486, 7.245, 9.196], [12.476, 2.959, 4.846], [10.707, 3.829, 8.412], [8.817, 7.386, 3.087], [13.906, 5.873, 10.023], [10.415, 9.865, 11.155], [5.694, 8.843, 4.817], [11.813, 14.812, 2.327], [14.427, 10.157, 10.853], [6.703, 9.26, 8.776], [14.12, 1.768, 8.654], [8.481, 11.86, 5.449], [3.522, 10.519, 10.728], [10.148, 11.195, 1.662], [4.959, 11.314, 0.376], [5.125, 14.56, 11.656], [1.723, 3.561, 2.86], [4.342, 4.101, 10.8], [3.174, 0.188, 1.018], [10.422, 7.958, 6.903], [9.517, 7.485, 14.084], [0.151, 12.138, 1.786], [12.97, 3.583, 12.502], [0.956, 13.346, 8.86], [4.626, 10.006, 7.064], [9.232, 3.157, 0.363], [2.989, 6.411, 5.103], [13.08, 4.708, 1.324], [10.17, 0.018, 6.135], [9.905, 0.865, 11.645], [2.156, 9.039, 14.294], [5.373, 7.24, 1.261], [14.982, 1.21, 14.831], [3.588, 12.483, 4.06], [8.944, 4.095, 5.62], [7.324, 1.746, 8.875], [6.386, 5.963, 7.751], [1.499, 13.145, 13.247]]}}, "run_times": ["melt and quench on a learned NEP in LAMMPS, and an anneal on PET-MAD-S 1.6, 6 runs (100 atoms): 911 to 1,657 s each on 4 vCPUs (AMD EPYC).", "r²SCAN+rVV10 relaxation in VASP, 6 runs (100 atoms): 535 to 2,628 s each on 16 vCPUs (AMD EPYC, Intel Xeon).", "r²SCAN response to a field in VASP, with no result, 2 runs: 86 to 119 s each on 16 vCPUs (AMD EPYC, Intel Xeon).", "r²SCAN+rVV10 elastic constants in VASP, 6 runs (100 atoms): 892 to 1,522 s each on 16 vCPUs (AMD EPYC, Intel Xeon).", "HSE06 levels in VASP, 4 runs (100 atoms): 197 to 262 s each on 16 vCPUs (AMD EPYC).", "r²SCAN optical spectrum in VASP, 4 runs (100 atoms): 642 to 935 s each on 16 vCPUs (AMD EPYC).", "r²SCAN response to a field in VASP, 2 runs (100 atoms): 2,581 to 3,118 s each on 16 vCPUs (AMD EPYC).", "r²SCAN+rVV10 force constants in VASP, 2 runs (100 atoms): 432 to 790 s each on 16 vCPUs (AMD EPYC, Intel Xeon)."]}